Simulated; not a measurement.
{"formula": "WSF4", "space_group": "Pca2_1", "property": "electric field gradients and quadrupole couplings", "method": {"name": "r²SCAN+U+rVV10 (U = 3 eV on W)", "program": "dft", "known_error": "In our tests on 74 crystals, none a known magnet or with a U, 83 quadrupole couplings lay typically 10% from the measured ones, but small ones can be far off, and in four salts with nearly degenerate d orbitals Fe's Mössbauer splittings were mostly 1.6 to 3 times too large."}, "notes": ["The gradients are for atoms at rest. Vzz is the tensor's principal value of largest size. A coupling is the size of eQVzz/h, for the isotope's tabulated quadrupole moment Q (Stone, IAEA, INDC(NDS)-0833, 2021). A site's number counts its element's sites in the structure's order.", "Spin–orbit coupling is left out, which can move the gradients at and beside W. In our tests it moved some heavy elements' by next to nothing, and Bi's in Bi₂Se₃ by over half.", "We haven't compared a gradient at W1 and W2 with measurement, so the known error doesn't cover it.", "The remaining notes are on the crystal's structure and ground state.", "In our tests on five chlorides and bromides, the gap in r²SCAN with a U was up to 1.5 eV too narrow. We have tested no fluoride, whose gap may be several eV too narrow.", "With spin–orbit coupling a gap in r²SCAN+U+rVV10 is usually too narrow, so it needn't be nearer the real one than the gap without."], "caution": "Some of these results are doubtful; see the notes after them.", "values": {"sites": {"W1": {"Vzz_1e21_V_per_m2": 20.9, "asymmetry": 0.89}, "W2": {"Vzz_1e21_V_per_m2": 21.3, "asymmetry": 0.84}, "S1": {"Vzz_1e21_V_per_m2": -4.53, "asymmetry": 0.82, "Vzz_axis": "towards a neighbouring W", "isotope": "33S", "quadrupole_coupling_size_MHz": 7.61, "highest_NQR_line_MHz": 4.21}, "S2": {"Vzz_1e21_V_per_m2": 4.56, "asymmetry": 0.94, "Vzz_axis": "at 90° to its shortest bond (to W)", "isotope": "33S", "quadrupole_coupling_size_MHz": 7.66, "highest_NQR_line_MHz": 4.35}, "F1": {"Vzz_1e21_V_per_m2": 7.75, "asymmetry": 0.18}, "F2": {"Vzz_1e21_V_per_m2": 7.76, "asymmetry": 0.23}, "F3": {"Vzz_1e21_V_per_m2": 7.79, "asymmetry": 0.22}, "F4": {"Vzz_1e21_V_per_m2": 7.82, "asymmetry": 0.25}, "F5": {"Vzz_1e21_V_per_m2": 11.1, "asymmetry": 0.23}, "F6": {"Vzz_1e21_V_per_m2": 7.65, "asymmetry": 0.25}, "F7": {"Vzz_1e21_V_per_m2": 7.73, "asymmetry": 0.24}, "F8": {"Vzz_1e21_V_per_m2": 11.7, "asymmetry": 0.13}}}, "structure": {"cell": {"a": 16.802, "b": 5.161, "c": 9.564}, "sites": [["W", "4a", 0.1241, 0.1512, 0], ["W", "4a", 0.1547, 0.4625, 0.3911], ["S", "4a", 0.0184, 0.026, 0.0934], ["S", "4a", 0.1397, 0.562, 0.6015], ["F", "4a", 0.0629, 0.5899, 0.3104], ["F", "4a", 0.0985, 0.4805, 0.9366], ["F", "4a", 0.1115, 0.1318, 0.3836], ["F", "4a", 0.115, 0.0263, 0.8203], ["F", "4a", 0.1731, 0.3351, 0.1541], ["F", "4a", 0.2128, 0.7325, 0.3174], ["F", "4a", 0.1948, 0.8905, 0.0449], ["F", "4a", 0.2442, 0.2868, 0.898]], "relaxed_in": "r²SCAN+U+rVV10 (U = 3 eV on W)", "starting_structure": "a measured one from the Crystallography Open Database"}, "ground_state": {"method": "r²SCAN+U+rVV10", "program": "dft", "energy_above_hull_meV_per_atom": 45, "magnetic_order": "none"}, "notes_on_the_results": {"notes": ["By Löwdin's projections, S1's p orbital along the axis of Vzz holds 1.41 electrons, and the two across it 1.40 each on average; S2's p orbital along the axis of Vzz holds 1.36 electrons, and the two across it 1.42 each on average. These counts move charge from anions to cations, so they compare only between sites with like neighbours, and to about 0.03 electron. In our tests an imbalance of under 0.2 electron followed the gradient poorly.", "Where the asymmetry is near 1, Vzz's sign and axis say little.", "The remaining notes are on the crystal's structure and ground state.", "Its volume ends 6% smaller and its cell's b ends 6% shorter than in the measured structure from which it began. The calculation leaves out thermal and zero-point expansion.", "The ground state's band edges weren't searched for again with spin–orbit coupling, so its gap with that may be too wide."]}, "run_times": {"this_property": ["r²SCAN+U+rVV10 single point with electric field gradients (48 atoms, 60 k-points): 66 s on 16 vCPUs (AMD EPYC).", "r²SCAN+U+rVV10 single point (48 atoms, 60 k-points): 75 s on 16 vCPUs (AMD EPYC).", "Together these used 38 vCPU-minutes."]}}